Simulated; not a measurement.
{"material": "amorphous Si₃₀Te₅₀Se₂₀", "nominal_atomic_percent": {"Se": 20.0, "Si": 30.0, "Te": 50.0}, "how_its_cells_were_made": "A learned potential (a NEP) cooled 6 melts of about 100 atoms (starting temperature 1200 K) at 0.7 K/ps, under 0.3 GPa, and another, PET-MAD, annealed them. VASP, in r²SCAN+rVV10 without spin, then relaxed each glass's atoms and volume at 0 K. The melts were cooled under a load, which was chosen to bring six trial glasses near their measured densities. So fast a quench leaves more disorder than a real glass has, and the composition may really crystallise or unmix.", "cell": "Number 2 of 6. One cell's values scatter about the glass's.", "atoms_in_the_cell": {"Se": 20, "Si": 30, "Te": 50}, "structure": {"method": "A learned potential's quench, last relaxed in r²SCAN+rVV10 by our DFT code.", "cubic_cell_side_angstrom": 15.173, "positions_angstrom": {"Se": [[0.74, 11.02, 2.92], [13.39, 5.14, 0.1], [11.69, 13.68, 7.03], [14.35, 9.36, 10.76], [6.02, 12.04, 5.62], [5.11, 8.29, 5.84], [0.4, 12.69, 9.47], [2.27, 4.37, 9.51], [13.57, 10.66, 7.26], [11.13, 2.97, 13.13], [6.13, 10.75, 12.79], [11.67, 0.64, 4.21], [11.93, 12.21, 10.23], [13.97, 11.92, 13.03], [6.87, 7.84, 14.71], [8.36, 8.21, 11.26], [12.1, 4.25, 3.33], [11.55, 6.73, 12.36], [1.93, 14.86, 0.95], [10.94, 14.3, 13.09]], "Si": [[1.93, 11.07, 8.89], [3.6, 3.26, 8.0], [0.57, 0.65, 12.76], [0.69, 1.13, 6.11], [13.85, 11.2, 9.47], [14.27, 12.83, 15.1], [3.73, 5.9, 10.43], [14.39, 9.29, 2.67], [12.5, 4.8, 13.2], [1.11, 8.89, 9.6], [13.02, 0.01, 5.95], [11.4, 4.83, 1.22], [11.67, 14.86, 0.05], [8.15, 11.23, 5.38], [12.78, 13.5, 11.95], [0.55, 11.16, 0.63], [10.1, 3.19, 15.17], [6.81, 12.66, 13.88], [10.23, 14.71, 5.62], [3.06, 13.74, 14.47], [8.49, 6.24, 14.51], [12.86, 7.8, 5.04], [3.58, 2.61, 4.34], [6.44, 4.52, 10.23], [15.17, 14.96, 14.88], [7.86, 9.29, 13.23], [9.27, 6.35, 12.25], [6.07, 8.5, 3.78], [4.83, 10.4, 6.7], [13.46, 8.36, 7.27]], "Te": [[13.79, 2.1, 7.16], [7.06, 4.78, 5.08], [5.92, 6.14, 2.91], [12.24, 9.93, 3.81], [7.68, 3.9, 14.93], [2.91, 14.97, 12.25], [9.2, 13.06, 4.02], [2.48, 7.82, 11.47], [8.46, 9.27, 3.82], [5.35, 13.92, 0.35], [2.76, 8.45, 1.75], [14.41, 9.06, 0.16], [8.92, 4.43, 10.6], [14.93, 7.1, 3.78], [15.15, 13.97, 5.51], [9.63, 7.91, 7.11], [0.97, 3.14, 13.1], [9.59, 0.85, 0.88], [4.95, 10.02, 2.11], [0.53, 7.28, 7.75], [3.87, 12.03, 10.15], [3.35, 4.61, 5.9], [14.33, 4.46, 11.52], [10.07, 6.94, 1.17], [9.6, 0.34, 9.51], [5.6, 6.43, 8.82], [6.73, 1.03, 3.16], [5.06, 4.84, 12.31], [5.36, 9.95, 9.12], [12.24, 12.81, 1.4], [3.44, 6.38, 0.04], [8.66, 2.98, 3.85], [2.57, 11.25, 14.31], [9.98, 10.45, 13.83], [11.0, 6.08, 4.85], [8.59, 12.06, 0.38], [8.78, 1.13, 7.01], [2.44, 11.15, 6.41], [5.02, 0.76, 5.34], [13.95, 0.37, 11.02], [8.11, 13.29, 10.1], [6.8, 14.52, 12.22], [4.49, 2.9, 2.02], [13.47, 1.38, 0.56], [2.14, 4.53, 1.57], [2.64, 0.9, 7.72], [11.68, 7.58, 8.9], [9.31, 10.67, 7.55], [1.21, 2.01, 3.8], [5.84, 2.43, 8.92]]}}, "density": {"method": "The volume that VASP's r²SCAN+rVV10 gave after the learned potential's quench.", "known_error": "It was about 4% under the measured density in 32 chalcogenide glasses and films.", "g_per_cm3": 4.18}, "thermal_conductivity": {"method": "Calculated by the harmonic theory of Allen and Feldman, in r²SCAN+rVV10 without spin, by our plane-wave PAW DFT code. That relaxed the cell's atoms again at its volume, to 0.003 eV/Å, and found its force constants by perturbation theory, at 300 eV and Γ. They were interpolated to 4×4×4 wavevectors, with the long-ranged forces of the Born charges. A mode's diffusivity sums its couplings to the others by the heat flux, and we gave that sum's delta function a Gaussian's standard deviation of 0.37 meV, which is four spacings of the lower half of the modes. The modes have Bose–Einstein statistics, and the structure is frozen at every temperature. Anharmonicity, the long free paths of sound waves, any electrons' heat and a film's interfaces are left out.", "known_error": "It usually reads low, and it failed its check on changes. For about 35 chalcogenide glasses and films at room temperature, it gave a median of about 0.75 of the measured value, and 0.6 to 1.15 for eight in ten. Most bulk selenides read about 0.7, as did Ge₂Sb₂Te₅, the best-measured film, while one laboratory's films and two Te-rich glasses mostly read high. It followed the changes among bulk Ge–Ga–Se glasses, but among like tellurides it did worse than assuming none. Other temperatures are unchecked, and many such glasses soften or crystallise below 600 K.", "at_300_k_w_per_m_k": 0.107, "along_x_y_and_z_at_300_k_w_per_m_k": [0.126, 0.102, 0.0921], "by_temperature_w_per_m_k": {"100 K": 0.093, "150 K": 0.0993, "200 K": 0.103, "250 K": 0.105, "300 K": 0.107, "400 K": 0.108, "500 K": 0.109, "600 K": 0.109}}, "dielectric_response": {"method": "Perturbation theory in r²SCAN+rVV10 by our DFT code, on one shifted k-point, with the ions' part from the harmonic modes at Γ. One soft mode can dominate that part in a cell.", "known_error": "These weren't checked against measurements, and defect levels in a quenched cell's gap can inflate them. In 99 chalcogenide cells the electronic constant was a median 6% above that of a method in VASP, and the static one 9%.", "electronic_dielectric_constant": 6.91, "static_dielectric_constant": 8.32, "mean_born_charges_e": {"Se": -1.38, "Si": 1.89, "Te": -0.58}}, "run_times": ["r²SCAN+rVV10 relaxation, perturbation theory with a field and Allen–Feldman sums in our DFT code (100 atoms): 967 s on 16 vCPUs (AMD EPYC)."]}